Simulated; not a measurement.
{"case": "N in place of C at the interface of TiC(111) on 4H-SiC(0001)", "method": "The results below are calculated by density functional theory, and not measured. Each follows the name of its functional. The learned potential PET-MAD relaxed 90 starting structures. From its lowest and displacements of the best, r²SCAN in our DFT code (PAW, 500 eV, Gaussian smearing of 0.1 eV) relaxed 12 to 0.02 eV/Å on a shifted 4×4 k-mesh, and gave the listed sites' values on 8×8. The slab has a dipole correction. Its two ends are held, at the distance that PET-MAD's relaxation or else the clean cell gave, unless r²SCAN's stress across it was over 0.3 GPa and so reset that. HSE06, also in our DFT code, ran on the whole cell at r²SCAN's structures. Its value is its difference from r²SCAN on 5×5, added to r²SCAN's. Taking that on 4×4 instead moves the energies and shifts that are given by up to 0.02 eV. For 4 of HSE06's sites our DFT code warned that a state with a gap or unpaired electrons might lie lower, which wasn't pursued. Band edges are the bulk crystal's in the same functional, placed in the cell by the potential at its atoms. For the lower density, only each region's lowest site, and any undistorted rival of a distorted one, were relaxed again by r²SCAN in a wider cell, with spin where they had it and values on 3×3. The meshes leave a change of under about 0.03 eV between the densities unresolved. A site has spin only where a moment is given. Nothing has spin–orbit coupling.", "check_against_measurements": "Too few measurements were found to check this method on compounds: r²SCAN missed 5 measured shifts of the barrier, all but one by hydrogen at an unknown density, by 0.06 eV (root mean square), against 0.14 eV for guessing no change. At contacts on Si and Ge the same method failed its checks of both segregation energies and shifts. No measurement tested a segregation or partition energy at a contact on a compound, which site is lowest, the barriers themselves, or any value in HSE06 or at the lower density.", "numerical_checks": "In 24 cases at contacts, r²SCAN single points in VASP came within 0.08 eV of our DFT code's for one segregation energy each and any shift, and a finer k-mesh moved those by up to 0.04 eV. A longer search found no lower site for that energy but for a form of Se in Si that only a dense sheet can take. A slab thinner by a fifth moved four dopants' energies at one contact by up to 0.07 eV from the semiconductor's interior and 0.13 eV from the metal's.", "limits": "This is one ordered interface at 0 K, with one dopant atom in each cell. It has no steps, dislocations, vacancies, clusters or second phases, which can dominate a real sample, and nothing tests whether so much of the dopant would dissolve.", "interface": "Calculated figures here are r²SCAN's, unless another method is named. TiC (rock salt, space group Fm-3m, with a = 4.33 Å before straining) is laid with its (111) face on 4H-SiC(0001), and its [−1 0 1] direction along the semiconductor's [1 1 −2 0]. The semiconductor has r²SCAN's own lattice, and the contact is strained to fit it, by +0.6% both along that direction and across it. That leaves it under a mean tension of 2.2 GPa, which a relaxed film lacks. That stress lowers a dopant's energy inside the contact by about 0.07 eV for each 5 Å³ that it adds, and does the opposite for one that shrinks the crystal. This orientation was picked because it fits a small cell, and needn't be the one in which a real film grows. The 4H-SiC ends in a plane of 4 Si. The next plane has 4 Ti, and the one over it 4 C. The bonds from the semiconductor to the contact, up to 1.2 times the sum of the covalent radii, are 12 Si–Ti of 2.71 Å and 4 C–Ti of 2.68 Å. The slab has 23 Å of the semiconductor under 16 Å of the contact. The contact's far face is held on the strained crystal's sites, and is bare. Hydrogen closes every bond of the semiconductor's far face. A thick or doped crystal would screen the semiconductor's polarisation, but this slab doesn't, so an electron's energy falls by 0.025 eV for each Å of depth. The learned potential PET-MAD searched over where the contact begins and how the two lie, and r²SCAN relaxed 3 of its lowest structures. The lowest of those was taken, with chemical potentials in the middle of their range. Short anneals with that potential then found no lower arrangement of the same atoms. The search may have missed a lower structure, and kept only abrupt ones, so any mixing or further reaction of the two crystals is left out. The structure wasn't compared with a measured one.", "definitions": "The segregation energy is that of the cell with N on the lowest site found at the interface, less that with it on the lowest found in one side's interior, both in place of C. It is negative where the dopant prefers the interface, which reaches from about 4.4 Å under the boundary to 4.1 Å over it. The boundary is the height at which 4H-SiC, below, meets TiC. The energies in sites count from that lowest site at the interface. Every cell is neutral and has one dopant, so in an interior too the dopants form a sheet. Its carriers can pass to the other side, 1 to 2 nm away, so that reference isn't a bulk crystal's at a set Fermi level. The shift is the doped cell's barrier for electrons less the clean cell's, from the electrostatic potential at the deep atoms of each side, so that it includes any band bending in the first 1 to 2 nm. The barrier for holes changes by as much the other way. A barrier lies between the Fermi level and a band edge of bulk 4H-SiC, and is negative where the Fermi level is in that band. It wasn't tried in place of Si or Ti or as an interstitial, where it may lie lower.", "warnings": ["Some of these results are doubtful; see the notes after them."], "dopant_density_in_1e14_per_cm2": 3.05, "segregation_energy_eV": {"from the interior of 4H-SiC": {"r2SCAN": -2.26, "HSE06": -2.22}, "from the interior of TiC": {"r2SCAN": 0.2, "HSE06": 0.25}}, "electron_barrier_shift_eV": {"r2SCAN": 0.01, "HSE06": 0.02}, "lowest_site_at_the_interface": {"relaxed_in": "r2SCAN", "place": "the second atomic layer of TiC", "sort": "in place of C", "height_over_the_boundary_A": 2.2, "neighbours": "6 Ti at 2.10 to 2.19 Å", "replaces_atom": 62}, "partition_energy_eV": {"inside TiC less inside 4H-SiC": {"r2SCAN": -2.46, "HSE06": -2.48}}, "barriers_eV": {"r2SCAN": {"clean": {"for electrons": 1.07, "for holes": 1.53}, "doped": {"for electrons": 1.08, "for holes": 1.52}}, "HSE06": {"clean": {"for electrons": 1.27, "for holes": 1.87}, "doped": {"for electrons": 1.29, "for holes": 1.85}}}, "at_a_lower_density_in_r2SCAN": {"dopant_density_in_1e14_per_cm2": 0.76, "segregation_energy_eV": {"from the interior of 4H-SiC": -2.05, "from the interior of TiC": 0.21}, "electron_barrier_shift_eV": 0.0, "neighbours_at_the_interface": "6 Ti at 2.09 to 2.19 Å"}, "sites": [{"relaxed_in": "r2SCAN", "place": "the interior of 4H-SiC", "sort": "in place of C", "height_over_the_boundary_A": -14.2, "neighbours": "4 Si at 1.90 to 1.94 Å", "replaces_atom": 37, "counts_as_the_interface": false, "energy_eV": {"r2SCAN": 2.35}, "raises_the_upper_ends_levels_against_the_lowers_by_eV": {"r2SCAN": 0.75}}, {"relaxed_in": "r2SCAN", "place": "the interior of 4H-SiC", "sort": "in place of C", "height_over_the_boundary_A": -11.7, "neighbours": "4 Si at 1.89 to 1.93 Å", "replaces_atom": 39, "counts_as_the_interface": false, "energy_eV": {"r2SCAN": 2.26, "HSE06": 2.22}, "raises_the_upper_ends_levels_against_the_lowers_by_eV": {"r2SCAN": 0.76}}, {"relaxed_in": "r2SCAN", "place": "the sixth atomic layer of 4H-SiC", "sort": "in place of C", "height_over_the_boundary_A": -6.7, "neighbours": "4 Si at 1.88 to 1.94 Å", "replaces_atom": 43, "counts_as_the_interface": false, "energy_eV": {"r2SCAN": 2.01}, "raises_the_upper_ends_levels_against_the_lowers_by_eV": {"r2SCAN": 0.72}}, {"relaxed_in": "r2SCAN", "place": "the fourth atomic layer of 4H-SiC", "sort": "in place of C", "height_over_the_boundary_A": -4.2, "neighbours": "4 Si at 1.88 to 1.93 Å", "replaces_atom": 45, "counts_as_the_interface": true, "energy_eV": {"r2SCAN": 1.67, "HSE06": 1.6}, "electron_barrier_shift_eV": {"r2SCAN": -0.79, "HSE06": -0.99}}, {"relaxed_in": "r2SCAN", "place": "the second atomic layer of 4H-SiC", "sort": "in place of C", "height_over_the_boundary_A": -1.8, "neighbours": "4 Si at 1.80 to 1.94 Å", "replaces_atom": 47, "counts_as_the_interface": true, "energy_eV": {"r2SCAN": 1.16}, "electron_barrier_shift_eV": {"r2SCAN": -0.4}}, {"relaxed_in": "r2SCAN", "place": "the second atomic layer of TiC", "sort": "in place of C", "height_over_the_boundary_A": 2.2, "neighbours": "6 Ti at 2.10 to 2.19 Å", "replaces_atom": 62, "counts_as_the_interface": true, "energy_eV": {"r2SCAN": 0.0, "HSE06": 0.0}, "electron_barrier_shift_eV": {"r2SCAN": 0.01, "HSE06": 0.02}}, {"relaxed_in": "r2SCAN", "place": "the interior of TiC", "sort": "in place of C", "height_over_the_boundary_A": 7.2, "neighbours": "6 Ti at 2.15 to 2.18 Å", "replaces_atom": 105, "counts_as_the_interface": false, "energy_eV": {"r2SCAN": -0.2, "HSE06": -0.25}}, {"relaxed_in": "r2SCAN", "place": "the interior of TiC", "sort": "in place of C", "height_over_the_boundary_A": 9.6, "neighbours": "6 Ti at 2.15 to 2.19 Å", "replaces_atom": 113, "counts_as_the_interface": false, "energy_eV": {"r2SCAN": -0.18}}], "change_in_an_electrons_potential_energy": {"about": "In r²SCAN, with the dopant on that lowest site: the median over the other atoms in slices of 4 Å, against the deep atoms of 4H-SiC.", "height_over_the_boundary_A": [-24, -22, -18, -14, -10, -6, -2, 2, 6, 10, 14, 17], "eV": [0.0, 0.0, 0.0, 0.0, 0.0, 0.0, 0.0, -0.2, -0.04, -0.01, -0.01, -0.01]}, "structures": {"about": "Cartesian positions in Å, both relaxed in r²SCAN. The doped one has the lowest site at the interface, and began from PET-MAD's relaxed structure. Atoms count from 1.", "cell": [[6.1552, 0.0, 0.0], [-3.0776, 5.3306, 0.0], [0.0, 0.0, 55.4776]], "boundary_z": 31.88, "held_atoms": [1, 2, 9, 10, 17, 18, 25, 26, 33, 34, 35, 36, 118, 119, 125, 126, 132, 133, 139, 140], "clean": ["C -0.002 3.590 7.600", "Si 1.537 4.479 8.190", "C 1.535 4.480 10.076", "Si -0.004 0.038 10.712", "C -0.007 0.039 12.604", "Si 1.532 4.482 13.233", "C 1.530 4.483 15.118", "Si -0.009 3.595 15.754", "C 1.537 0.925 7.600", "Si 3.076 1.813 8.190", "C 3.074 1.815 10.076", "Si -1.543 2.703 10.712", "C -1.545 2.705 12.604", "Si 3.071 1.816 13.233", "C 3.069 1.817 15.118", "Si 1.530 0.929 15.754", "C 3.076 3.590 7.600", "Si -1.540 4.479 8.190", "C -1.543 4.480 10.076", "Si 3.073 0.038 10.712", "C 3.071 0.039 12.604", "Si -1.546 4.482 13.233", "C -1.548 4.483 15.118", "Si 3.068 3.595 15.754", "C 4.615 0.925 7.600", "Si -0.002 1.813 8.190", "C -0.004 1.815 10.076", "Si 1.535 2.703 10.712", "C 1.532 2.704 12.604", "Si -0.007 1.816 13.233", "C -0.009 1.817 15.118", "Si 4.607 0.929 15.754", "H -0.002 3.590 6.500", "H 1.537 0.925 6.500", "H 3.076 3.590 6.500", "H 4.615 0.925 6.500", "C -0.011 3.596 17.646", "Si 1.527 4.484 18.274", "C 1.525 4.486 20.159", "Si -0.014 0.044 20.794", "C -0.017 0.045 22.686", "Si 1.522 4.487 23.314", "C 1.520 4.489 25.199", "Si -0.019 3.600 25.834", "C -0.022 3.602 27.727", "Si 1.516 4.491 28.352", "C 1.513 4.492 30.229", "Si -0.026 0.050 30.871", "C 4.605 0.930 17.646", "Si -0.012 1.819 18.274", "C -0.014 1.820 20.159", "Si 1.524 2.709 20.794", "C 1.522 2.710 22.686", "Si -0.017 1.822 23.314", "C -0.019 1.823 25.199", "Si 4.597 0.935 25.834", "C 4.594 0.937 27.727", "Si -0.022 1.825 28.352", "C -0.026 1.827 30.229", "Si 1.513 2.716 30.870", "Ti 1.511 4.494 32.909", "C 3.049 3.606 34.034", "Ti 3.048 0.053 35.343", "C 1.510 4.494 36.546", "Ti 1.509 0.941 37.797", "Ti -0.028 1.828 32.909", "C 1.510 0.940 34.034", "Ti -1.568 2.718 35.343", "C -0.029 1.829 36.546", "Ti 3.048 3.606 37.797", "C 3.066 3.596 17.646", "Si -1.551 4.484 18.274", "C -1.553 4.486 20.159", "Si 3.063 0.044 20.794", "C 3.061 0.045 22.686", "Si -1.556 4.487 23.314", "C -1.558 4.489 25.199", "Si 3.058 3.600 25.834", "C 3.056 3.602 27.727", "Si -1.561 4.491 28.352", "C -1.564 4.492 30.229", "Si 3.052 0.051 30.871", "C 1.527 0.930 17.646", "Si 3.066 1.819 18.274", "C 3.064 1.820 20.159", "Si -1.553 2.709 20.794", "C -1.556 2.710 22.686", "Si 3.061 1.822 23.314", "C 3.058 1.823 25.199", "Si 1.519 0.935 25.834", "C 1.517 0.937 27.727", "Si 3.055 1.825 28.352", "C 3.052 1.827 30.229", "Si -1.565 2.716 30.870", "Ti -1.567 4.494 32.909", "C -0.029 3.606 34.034", "Ti -0.030 0.053 35.343", "C -1.568 4.494 36.546", "Ti 4.587 0.941 37.797", "Ti 3.050 1.828 32.909", "C 4.588 0.940 34.034", "Ti 1.509 2.718 35.343", "C 3.049 1.829 36.546", "Ti -0.030 3.606 37.797", "C 1.513 2.716 39.039", "Ti -1.564 4.492 40.267", "C 3.052 0.050 39.039", "Ti -0.025 1.827 40.267", "C -1.565 2.716 39.039", "Ti 1.514 4.492 40.267", "C -0.026 0.051 39.038", "Ti 3.053 1.827 40.267", "C -0.021 3.601 41.528", "Ti -0.016 0.044 42.747", "C -1.553 4.486 44.020", "Ti 4.611 0.927 45.234", "C -0.009 0.040 46.515", "Ti 3.076 1.813 47.732", "C 4.615 0.924 48.978", "C 1.518 0.936 41.528", "Ti -1.554 2.710 42.747", "C -0.014 1.820 44.020", "Ti 3.073 3.592 45.234", "C -1.547 2.706 46.515", "Ti 1.538 4.478 47.732", "C 3.077 3.590 48.978", "C 3.057 3.601 41.528", "Ti 3.062 0.044 42.747", "C 1.525 4.486 44.020", "Ti 1.534 0.927 45.234", "C 3.069 0.040 46.515", "Ti -0.001 1.813 47.732", "C 1.538 0.924 48.978", "C 4.596 0.936 41.528", "Ti 1.523 2.710 42.747", "C 3.064 1.820 44.020", "Ti -0.005 3.592 45.234", "C 1.530 2.706 46.515", "Ti -1.540 4.478 47.732", "C -0.001 3.590 48.978"], "doped": ["C -0.002 3.590 7.624", "Si 1.537 4.479 8.214", "C 1.534 4.480 10.099", "Si -0.005 0.038 10.734", "C -0.008 0.039 12.625", "Si 1.530 4.482 13.252", "C 1.527 4.483 15.137", "Si -0.012 3.595 15.771", "C 1.537 0.925 7.624", "Si 3.076 1.813 8.214", "C 3.073 1.815 10.099", "Si -1.544 2.703 10.734", "C -1.547 2.705 12.624", "Si 3.069 1.816 13.252", "C 3.066 1.818 15.137", "Si 1.527 0.929 15.771", "C 3.076 3.590 7.624", "Si -1.540 4.479 8.214", "C -1.544 4.480 10.099", "Si 3.072 0.038 10.734", "C 3.069 0.039 12.625", "Si -1.548 4.482 13.252", "C -1.550 4.483 15.137", "Si 3.066 3.595 15.771", "C 4.615 0.925 7.624", "Si -0.002 1.813 8.214", "C -0.005 1.815 10.099", "Si 1.533 2.703 10.734", "C 1.530 2.705 12.624", "Si -0.009 1.816 13.252", "C -0.011 1.818 15.137", "Si 4.604 0.929 15.771", "H -0.002 3.590 6.524", "H 1.537 0.925 6.524", "H 3.076 3.590 6.524", "H 4.615 0.925 6.524", "C -0.015 3.596 17.662", "Si 1.524 4.485 18.290", "C 1.521 4.486 20.174", "Si -0.018 0.044 20.809", "C -0.021 0.045 22.700", "Si 1.517 4.488 23.327", "C 1.515 4.489 25.212", "Si -0.025 3.600 25.847", "C -0.027 3.601 27.739", "Si 1.511 4.491 28.363", "C 1.506 4.493 30.238", "Si -0.031 0.044 30.882", "C 4.602 0.931 17.662", "Si -0.015 1.819 18.290", "C -0.018 1.821 20.174", "Si 1.520 2.709 20.809", "C 1.518 2.711 22.700", "Si -0.022 1.822 23.327", "C -0.024 1.824 25.211", "Si 4.592 0.936 25.847", "C 4.590 0.938 27.739", "Si -0.028 1.826 28.369", "C -0.031 1.827 30.250", "Si 1.513 2.719 30.882", "Ti 1.514 4.489 32.916", "N 3.045 3.605 34.052", "Ti 3.043 0.052 35.332", "C 1.509 4.492 36.538", "Ti 1.503 0.941 37.786", "Ti -0.033 1.828 32.901", "C 1.503 0.941 34.037", "Ti -1.573 2.717 35.330", "C -0.033 1.828 36.544", "Ti 3.045 3.605 37.790", "C 3.063 3.596 17.662", "Si -1.554 4.485 18.290", "C -1.557 4.486 20.174", "Si 3.059 0.044 20.809", "C 3.056 0.045 22.700", "Si -1.560 4.488 23.327", "C -1.563 4.489 25.212", "Si 3.053 3.601 25.847", "C 3.050 3.602 27.739", "Si -1.566 4.491 28.363", "C -1.568 4.494 30.238", "Si 3.047 0.050 30.885", "C 1.524 0.931 17.662", "Si 3.062 1.819 18.290", "C 3.060 1.821 20.174", "Si -1.557 2.709 20.809", "C -1.560 2.711 22.700", "Si 3.056 1.822 23.327", "C 3.053 1.824 25.212", "Si 1.514 0.936 25.847", "C 1.511 0.937 27.739", "Si 3.050 1.825 28.363", "C 3.046 1.825 30.238", "Si -1.576 2.719 30.881", "Ti -1.581 4.488 32.916", "C -0.034 3.603 34.038", "Ti -0.035 0.053 35.331", "C -1.574 4.492 36.538", "Ti 4.585 0.941 37.786", "Ti 3.044 1.839 32.916", "C 4.585 0.941 34.038", "Ti 1.503 2.717 35.331", "C 3.045 1.831 36.538", "Ti -0.033 3.602 37.786", "C 1.510 2.714 39.033", "Ti -1.564 4.490 40.260", "C 3.049 0.049 39.035", "Ti -0.026 1.825 40.263", "C -1.567 2.714 39.033", "Ti 1.512 4.490 40.260", "C -0.028 0.049 39.033", "Ti 3.051 1.824 40.261", "C -0.021 3.599 41.524", "Ti -0.016 0.042 42.744", "C -1.553 4.484 44.018", "Ti 4.612 0.926 45.233", "C -0.008 0.040 46.513", "Ti 3.076 1.813 47.732", "C 4.615 0.925 48.978", "C 1.517 0.934 41.524", "Ti -1.555 2.708 42.744", "C -0.014 1.819 44.019", "Ti 3.073 3.591 45.234", "C -1.548 2.705 46.513", "Ti 1.538 4.478 47.732", "C 3.077 3.590 48.978", "C 3.056 3.599 41.526", "Ti 3.062 0.042 42.745", "C 1.525 4.484 44.018", "Ti 1.534 0.926 45.233", "C 3.069 0.040 46.513", "Ti -0.001 1.813 47.732", "C 1.538 0.925 48.978", "C 4.595 0.934 41.524", "Ti 1.524 2.708 42.744", "C 3.064 1.819 44.018", "Ti -0.005 3.591 45.233", "C 1.530 2.705 46.513", "Ti -1.540 4.478 47.732", "C -0.001 3.590 48.978"]}, "notes_on_the_results": {"warnings": ["The clean cell has a built-in field, so its band edges are followed to the boundary, and in r²SCAN its barriers change by 0.02 eV for each Å by which that is placed differently.", "In r²SCAN a site about halfway to the interior of 4H-SiC differs from the like site there by −0.24 eV, so that reference depends on its depth or its neighbours.", "In r²SCAN the segregation energy from 4H-SiC changes by +0.21 eV at the lower density, so the main value isn't a lone dopant's.", "In r²SCAN N lies lower inside TiC than on any site that was found at the interface."]}, "run_times": ["r²SCAN relaxation in our DFT code, 17 runs (140 atoms): 132 to 421 s each on 16 vCPUs (AMD EPYC).", "search of the dopant's sites with the learned potential PET-MAD (140 atoms): 196 s on 16 vCPUs (Intel Xeon).", "r²SCAN single point in our DFT code, 23 runs (140 atoms): 111 to 1,190 s each on 16 vCPUs (AMD EPYC).", "HSE06 single point in our DFT code, 10 runs (140 atoms): 227 to 477 s each on 32 vCPUs (AMD EPYC).", "r²SCAN relaxation in our DFT code, 4 runs (560 atoms): 192 to 774 s each on 32 vCPUs (AMD EPYC).", "r²SCAN single point in our DFT code, 4 runs (560 atoms): 202 to 1,066 s each on 32 vCPUs (AMD EPYC).", "r²SCAN band edges of a bulk crystal in our DFT code, 2 runs (8 atoms): 7 s each on 16 vCPUs (AMD EPYC).", "HSE06 band edges of a bulk crystal in our DFT code (8 atoms): 13 s on 16 vCPUs (AMD EPYC)."]}